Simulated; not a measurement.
{"formula": "K3B6O10Br", "space_group": "R3m", "property": "relaxed structure and ground state", "method": {"name": "optB86b-vdW", "program": "VASP 6.6.1", "in_general": "The crystal is relaxed with density functional theory in VASP, a plane-wave PAW code, using optB86b-vdW, a nonlocal van der Waals functional, with spin. DFT starts from a learned potential's guess (PET-MAD or PET-OMat) where that lies near the starting structure, and from the starting structure too where the guess goes far. A few collinear magnetic orders are tried wherever a moment survives, and the relaxation keeps the starting symmetry unless such an order lowers it. All this is at 0 K, for perfectly ordered crystals, without zero-point energy, spin–orbit coupling or a Hubbard U. VASP gives the energies, forces and stresses, and our own optimiser moves the atoms and the cell, with the stress corrected for the finite cutoff."}, "structure": {"cell": {"a": 10.148, "c": 8.803}, "sites": [["K", "9b", 0.153, 0.847, 0], ["B", "9b", 0.1506, 0.8494, 0.5555], ["B", "9b", 0.2463, 0.7537, 0.337], ["O", "3a", 0, 0, 0.661], ["O", "9b", 0.2235, 0.7765, 0.4963], ["O", "18c", 0.0994, 0.4318, 0.2581], ["Br", "3a", 0, 0, 0.2221]], "relaxed_in": "optB86b-vdW", "starting_structure": "a measured one from the Crystallography Open Database", "before_relaxation": {"space_group": "R3m", "cell": {"a": 10.125, "c": 8.869}, "sites": [["K", "9b", 0.1531, 0.8469, 0], ["B", "9b", 0.1499, 0.8501, 0.5553], ["B", "9b", 0.2463, 0.7537, 0.3378], ["O", "3a", 0, 0, 0.6652], ["O", "9b", 0.2218, 0.7782, 0.4939], ["O", "18c", 0.1006, 0.4331, 0.2584], ["Br", "3a", 0, 0, 0.2214]]}}, "values": {"volume_Å3_per_atom": 13.09, "density_g_per_cm3": 2.68, "formation_energy_eV_per_atom": -2.477, "band_gap_eV": 5.21, "least_direct_gap_eV": 5.21, "magnetic_order": "none"}, "measured": ["Measured at an unlisted temperature: a = 10.125 Å and c = 8.869 Å (Xia et al., Journal of Applied Crystallography, 2016; COD 2300613). The relaxed volume is 0.3% smaller. In the measured cell, the relaxed fractional coordinates put every atom within 0.04 Å of its measured place."], "notes_on_the_results": {"notes": ["Relaxed K₃B₆O₁₀Br: space group R3m, 20 atoms in the primitive cell, 13.09 Å³ per atom, 2.68 g/cm³", "Neighbours: K has 6 O (4 at 2.79 and 2 at 2.83 Å) and 2 Br at 3.32 Å. B1 has 3 O (2 at 1.37 and 1 at 1.38 Å). B2 has 4 O (1 at 1.46, 2 at 1.47 and 1 at 1.53 Å). O1 has 3 B at 1.53 Å. O2 and O3 have 2 B at 1.37 to 1.47 Å (124 to 128° apart) and 2 K at 2.79 to 2.83 Å. Br has 6 K at 3.32 Å. The shortest K–B distance is 3.14 Å.", "Formation energy: −2.477 eV per atom, from bcc K (space group Im-3m), α-rhombohedral B (space group R-3m), O₂ molecules and solid Br₂ (space group Cmce).", "Magnetism: no moments survive from a start with parallel spins.", "Band gap (optB86b-vdW): 5.21 eV, direct, at Γ."]}, "run_times": {"this_calculation": ["VASP, optB86b-vdW single point, 2 runs (20 atoms): 39 s (3×3×3 k-mesh, spin-polarised, light settings) and 67 s (100 k-points) on 32 vCPUs (AMD EPYC).", "The learned potential PET-OMat, finite-difference Hessian to precondition DFT's relaxation (20 atoms): 17 s on 4 vCPUs (AMD EPYC).", "VASP, optB86b-vdW relaxation (20 atoms, 3×3×3 k-mesh, 5 steps): 1.9 min on 32 vCPUs (AMD EPYC).", "VASP, optB86b-vdW single point with band energies (20 atoms, 54 k-points, bands at 47 k-points): 1.7 min on 32 vCPUs (AMD EPYC).", "Together these used 2.9 vCPU-hours."]}}